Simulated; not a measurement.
{"formula": "La2PtCuSn4", "space_group": "Amm2", "property": "electric field gradients and quadrupole couplings", "method": {"name": "r²SCAN", "program": "dft", "known_error": "These runs use's own PAW data, which differ from the ground state's."}, "notes": ["The gradients are for atoms at rest. Vzz is the tensor's principal value of largest size. A coupling is the size of eQVzz/h, for the isotope's tabulated quadrupole moment Q (Stone, IAEA, INDC(NDS)-0833, 2021). A site's number counts its element's sites in the structure's order.", "Spin–orbit coupling is left out, which can move the gradients at and beside Pt and Sn. In our tests it moved some heavy elements' by next to nothing, and Bi's in Bi₂Se₃ by over half.", "We haven't compared a gradient at Pt with measurement, so the known error doesn't cover it."], "caution": "Some of these results are doubtful; see the notes after them.", "values": {"sites": {"La1": {"Vzz_1e21_V_per_m2": 3.07, "asymmetry": 0.86, "isotope": "139La", "quadrupole_coupling_size_MHz": 15.3, "highest_NQR_line_MHz": 3.02}, "La2": {"Vzz_1e21_V_per_m2": 4.93, "asymmetry": 0.7, "isotope": "139La", "quadrupole_coupling_size_MHz": 24.6, "highest_NQR_line_MHz": 4.99}, "Pt": {"Vzz_1e21_V_per_m2": 1.49, "asymmetry": 0.38, "Vzz_axis": "along a"}, "Cu": {"Vzz_1e21_V_per_m2": 0.85, "asymmetry": 0.06, "isotope": "63Cu", "quadrupole_coupling_size_MHz": 4.51, "highest_NQR_line_MHz": 2.25}, "Sn1": {"Vzz_1e21_V_per_m2": -17.0, "asymmetry": 0.77}, "Sn2": {"Vzz_1e21_V_per_m2": 11.4, "asymmetry": 0.32}, "Sn3": {"Vzz_1e21_V_per_m2": 13.2, "asymmetry": 0.12}, "Sn4": {"Vzz_1e21_V_per_m2": -16.3, "asymmetry": 0.55}}}, "structure": {"cell": {"a": 4.63, "b": 4.544, "c": 18.945}, "sites": [["La", "2a", 0, 0, 0], ["La", "2b", 0.5, 0, 0.2159], ["Pt", "2a", 0, 0, 0.7898], ["Cu", "2b", 0.5, 0, 0.435], ["Sn", "2a", 0, 0, 0.3638], ["Sn", "2a", 0, 0, 0.6525], ["Sn", "2b", 0.5, 0, 0.5676], ["Sn", "2b", 0.5, 0, 0.8621]], "relaxed_in": "r²SCAN", "starting_structure": "a calculated one from the Open Quantum Materials Database"}, "ground_state": {"method": "r²SCAN", "program": "dft", "energy_above_hull_meV_per_atom": 9, "magnetic_order": "none"}, "notes_on_the_results": {"notes": ["At Pt, a coarser mesh of k-points changes the gradient by 6%.", "By Löwdin's projections in the DFT code, Pt's d orbitals hold 9.07 electrons, and dxy + dx²−y² − (dxz + dyz)/2 − dz² is +0.03, with z along the axis of Vzz. These counts move charge from anions to cations, so they compare only between sites with like neighbours, and to about 0.03 electron. A positive imbalance makes Vzz more positive, but uneven p orbitals, which aren't counted, often outweigh it.", "The gradient at Pt is what is left of large parts that cancel.", "At La1, La2, Cu, Sn1, Sn2, Sn3 and Sn4, a coarser mesh of k-points may change the gradient by up to a quarter, or by 0.04 × 10²¹ V/m² where it is small.", "Where the asymmetry is near 1, Vzz's sign and axis say little."]}, "run_times": {"this_property": ["r²SCAN single point with electric field gradients (8 atoms, 1,944 k-points): 28 s on 16 vCPUs (AMD EPYC).", "r²SCAN single point with electric field gradients on a coarser k-mesh as a check (8 atoms, 1,050 k-points): 2.4 min on 4 vCPUs (Intel Xeon).", "r²SCAN single point (8 atoms, 540 k-points): 80 s on 4 vCPUs (AMD EPYC).", "Together these used 23 vCPU-minutes."]}}